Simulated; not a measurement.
{"formula": "Ba2YGaS5", "space_group": "P-1", "property": "spin–orbit splittings at the band edges", "method": {"name": "r²SCAN with spin–orbit coupling", "program": "dft", "known_error": "In our tests on 11 semiconductors with no atom heavier than tellurium, r²SCAN's split-off energies were typically 5% under the measured ones (in Carrier and Wei, arXiv:cond-mat/0403409), while its gaps are usually too narrow, and its spin splittings have had only one test against measurement (Sakano et al., arXiv:1205.3005)."}, "notes": ["The bands, and so the gap, were made self-consistent with spin–orbit coupling, with no atom moved.", "The crystal has an inversion, which with time reversal keeps every level twofold, so no band's spins are split.", "Coordinates of k are in the reciprocal axes of the conventional cell.", "The remaining notes are on the crystal's structure and ground state.", "The gap in r²SCAN+rVV10 is typically 20 to 30% too narrow, by our tests."], "values": {"r²SCAN_gap_without_the_coupling_eV": 2.43, "r²SCAN_gap_with_the_coupling_eV": 2.42, "valence_top_at": "Γ", "conduction_bottom_at": "zone-boundary point k = (0.5, 0, −0.5)", "valence_spin_splitting_meV": 0, "valence_spin_splitting_coefficient_α_eV_Å": 0, "conduction_spin_splitting_meV": 0, "conduction_spin_splitting_coefficient_α_eV_Å": 0}, "structure": {"cell": {"a": 7.045, "b": 8.379, "c": 9.061, "alpha": 103.61, "beta": 103.15, "gamma": 107.5}, "sites": [["Ba", "2i", 0.1306, 0.4755, 0.2878], ["Ba", "2i", 0.1659, 0.9916, 0.2967], ["Y", "2i", 0.4964, 0.2293, 0.9976], ["Ga", "2i", 0.3047, 0.3712, 0.6876], ["S", "2i", -0.0052, 0.2429, 0.4949], ["S", "2i", 0.209, 0.9119, 0.9469], ["S", "2i", 0.2153, 0.4079, 0.9239], ["S", "2i", 0.4819, 0.6478, 0.6893], ["S", "2i", 0.4876, 0.1892, 0.6866]], "relaxed_in": "r²SCAN+rVV10", "starting_structure": "a guess, made by putting other elements into another crystal's structure, and relaxing or resizing it with learned potentials"}, "ground_state": {"method": "r²SCAN+rVV10", "program": "dft", "energy_above_hull_meV_per_atom": 0, "magnetic_order": "none"}, "notes_on_the_results": {"notes": ["Without the coupling, neither edge is a threefold level that lies clear of the other bands, so no split-off energy is given."]}, "run_times": {"this_property": ["r²SCAN single point, 2 runs (18 atoms): 9 s (36 k-points) and 15 s (96 k-points) on 16 vCPUs (AMD EPYC).", "r²SCAN single point with band energies, 3 runs (18 atoms, 36 k-points): from 9 s (bands at 14 k-points) to 18 s (bands at 93 k-points) on 16 vCPUs (AMD EPYC), summing to 36 s.", "r²SCAN+SOC single point with band energies (18 atoms, 36 k-points, with a search for the band edges over many further k-points): 26 s on 16 vCPUs (AMD EPYC).", "Together these used 23 vCPU-minutes."]}}